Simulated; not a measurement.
{"formula": "Cs3Tl3VBr8", "space_group": "R-3m", "property": "relaxed structure and formation energy", "method": {"name": "r²SCAN+U+rVV10 (U = 1 eV on V)", "program": "our DFT code", "known_error": "On oxides and halides with a U in our tests, it missed measured formation enthalpies by 0.03 eV per atom and volumes by 2% on average. Its competing phases and elements may have used any of our builds. Put on one zero, their energies agreed within 0.13 meV per atom in nine of ten, but about one magnetic run in fifty ended in another state."}, "notes": ["A learned potential took the relaxation's first steps, and DFT finished it. No distortion of lower symmetry was looked for, except any that an order of spins or orbitals brings, so the crystal may be unstable against one.", "The values with spin–orbit coupling rest on a further run, with no atom moved and the spins started along c. All the others leave it out. In our tests on six compounds, our DFT code and VASP differed by 0.01 eV per atom on average in the coupling's effect on the formation energy.", "The hull is built from a list of measured and predicted phases of these elements, in the same method. Most of those were relaxed by a learned potential and then loosely by DFT, which in a few left the potential's cell as it was.", "The energies of the metals with a U, and of O₂, F₂ and Cl₂, each have a shift that is fitted to measured formation enthalpies.", "A label such as Br1 counts that element's sites, in the structure's order.", "The formation energy is relative to bcc Cs, hcp Tl, V's fitted energy and solid Br₂.", "Our list of phases has no other structure of this formula, so none was compared.", "Its gap is called direct or indirect in the zone of the magnetic cell, which is twice as large as the crystal's primitive cell and folds its bands.", "In our tests on five chlorides and bromides, the gap in r²SCAN with a U was up to 1.5 eV too narrow.", "With spin–orbit coupling a gap in r²SCAN+U+rVV10 is usually too narrow, so it needn't be nearer the real one than the gap without.", "r²SCAN+U+rVV10 can choose the wrong magnetic order, or give one to a crystal that really has none."], "caution": "Some of these results are doubtful; see the notes after them.", "values": {"formation_energy_eV_per_atom": -1.381, "energy_above_hull_meV_per_atom": 89, "band_gap_eV": 2.61, "gap_is_direct": false, "least_direct_gap_eV": 2.68, "density_g_per_cm3": 4.55, "volume_Å3_per_atom": 41.41, "magnetic_order": "antiferromagnetic", "kind_of_order_is_decided_in_this_method": false, "net_moment_μB_per_formula_unit": 0.0, "formation_energy_with_spin_orbit_eV_per_atom": -1.345, "band_gap_with_spin_orbit_eV": 2.32, "dimensions_of_bonding": 3, "is_polar": false, "nearest_neighbours_Å": {"V–Br": 2.71, "Tl–Br": 3.29, "Cs–Br": 3.5}, "neighbours": {"Cs": "6 Br (2 at 3.50 and 4 at 3.58 Å)", "Tl": "6 Br (2 at 3.29 and 4 at 3.34 Å) [TlBr₆ octahedron, angles 70 to 110°]", "V": "6 Br at 2.71 Å [VBr₆ octahedron]", "Br1": "3 Tl at 3.29 Å and 3 Cs at 3.50 Å", "Br2": "1 V at 2.71 Å, 2 Tl at 3.34 Å and 2 Cs at 3.58 Å"}, "lowest_mixture_of_other_formulas": [{"formula": "TlBr", "space_group": "Pm-3m", "share_of_atoms": 0.4, "formation_energy_eV_per_atom": -0.954, "structure_is_from": "the Materials Project"}, {"formula": "CsVBr3", "space_group": "P6_3/mmc", "share_of_atoms": 0.333, "formation_energy_eV_per_atom": -1.617, "structure_is_from": "the Materials Project"}, {"formula": "CsBr", "space_group": "Pm-3m", "share_of_atoms": 0.267, "formation_energy_eV_per_atom": -2.06, "structure_is_from": "the Materials Project"}], "energy_above_that_mixture_meV_per_atom": 89}, "structure": {"cell": {"a": 9.854, "c": 22.157}, "sites": [["Cs", "9d", 0.5, 0, 0.5], ["Tl", "9e", 0.5, 0, 0], ["V", "3b", 0, 0, 0.5], ["Br", "6c", 0, 0, 0.2587], ["Br", "18h", 0.1291, 0.8709, 0.5712]], "relaxed_in": "r²SCAN+U+rVV10 (U = 1 eV on V)", "before_relaxation": {"source": "a calculated one from the Alexandria database", "space_group": "R-3m", "cell": {"a": 9.934, "c": 23.018}, "sites": [["Cs", "9d", 0.5, 0, 0.5], ["Tl", "9e", 0.5, 0, 0], ["V", "3b", 0, 0, 0.5], ["Br", "6c", 0, 0, 0.258], ["Br", "18h", 0.1271, 0.8729, 0.5695]]}}, "notes_on_the_results": {"notes": ["Through its 6 Br, Tl shares edges with 4 Tl and 2 V. Through its 6 Br, V shares edges with 6 Tl. That count leaves out Cs.", "The magnetic order is undecided, since the lowest states are too close to rank with confidence. The spins lie 9.3 Å or more apart and hardly couple, so they would be paramagnetic at all but the lowest temperatures.", "The gap depends on the order: in r²SCAN+U+rVV10 and on the same k-points, another state, with a net moment of 3.0 μB per formula unit, has a gap that is 0.09 eV narrower.", "Occupations of the d shells' natural orbitals, out of 1 for each spin, with U = 1 eV on V: V, majority 0.99 × 3, 0.15 × 2 and minority 0.12 × 2, 0.03 × 3.", "Its band edges weren't searched for again with spin–orbit coupling, so its gap with that may be too wide."]}, "run_times": {"relaxation_and_ground_state": ["The learned potential PET-OMat, first guess at the structure, which DFT may not use (15 atoms): 12 s on 4 vCPUs (AMD EPYC).", "Our DFT code, r²SCAN+U+rVV10 single point, 4 runs (15 atoms): from 11 s (16 k-points, light settings) to 28 s (16 k-points, spin-polarised) on 4 vCPUs (Intel Xeon), summing to 87 s.", "Our DFT code, r²SCAN+U+rVV10 single point, 3 runs (30 atoms, spin-polarised, light settings): from 14 s to 17 s (both of those: 16 k-points) on 16 vCPUs (Intel Xeon), summing to 45 s.", "Our DFT code, r²SCAN+U+rVV10 relaxation, 3 runs (spin-polarised): from 20 s (15 atoms, 4×4×4 k-mesh, 2 steps) to 36 s (30 atoms, 32 k-points, 2 steps) on 16 vCPUs, summing to 85 s.", "Our DFT code, r²SCAN+U+rVV10 single point with band energies, 3 runs (30 atoms, spin-polarised): from 30 s (2×2×2 k-mesh, bands at 7 k-points) to 2.2 min (32 k-points, bands at 41 k-points) on 16 vCPUs (Intel Xeon), summing to 4.8 min.", "Our DFT code, r²SCAN+U+rVV10+SOC single point with band energies (30 atoms, 2×2×2 k-mesh, bands at 7 k-points): 1.9 min on 16 vCPUs (Intel Xeon).", "Together these used 2.5 vCPU-hours."]}}